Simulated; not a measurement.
{"formula": "VBAsO", "space_group": "P4/nmm", "property": "magnetic ground state among collinear orders", "method": {"name": "r²SCAN", "program": "dft", "known_error": "On metals of V to Ni other than oxides and halides in our tests, it told rightly whether a magnet has a net moment or is an antiferromagnet in 82 of 96, made strong magnets' net moments 14% too large on average, and gave moments to 13 of 22 that have no magnetic order. Its competing phases and elements may have used any of our builds. Put on one zero, their energies agreed within 0.13 meV per atom in nine of ten, but about one magnetic run in fifty ended in another state."}, "notes": ["The moments are spins alone, and a site's is that within a sphere whose radius is about 0.4 of its atom's shortest bond.", "Plain r²SCAN's moments in the antiferromagnetic metals that we tested were about right where the measured ones are large, but 1 to 2 μB too high where those are about 2 μB or less. Plain r²SCAN also gives moments, small or large, to many metals that have no magnetic order."], "caution": "Some of these results are doubtful; see the notes after them.", "structure": {"origin_choice": 2, "cell": {"a": 3.559, "c": 8.649}, "sites": [["V", "2c", 0.25, 0.25, 0.3969], ["B", "2a", 0.75, 0.25, 0], ["As", "2c", 0.25, 0.25, 0.8549], ["O", "2b", 0.75, 0.25, 0.5]], "relaxed_in": "r²SCAN", "starting_structure": "a calculated one from the Open Quantum Materials Database"}, "values": {"magnetic_order": "antiferromagnetic", "kind_of_order_is_decided_in_this_method": true, "net_moment_μB_per_formula_unit": 0.0, "site_moments_μB": {"V": [1.86, -1.86], "O": [0.06, -0.06]}, "list_of_orders": [{"order": "the ground state's order (spins opposed in none of the V–V pairs at 3.08 Å, none at 3.56 Å and all at 7.38 Å)", "energy_meV_per_magnetic_atom": -8.9}, {"order": "parallel spins", "energy_meV_per_magnetic_atom": 0}, {"order": "spins opposed in all of the V–V pairs at 3.08 Å, none at 3.56 Å and all at 7.38 Å", "energy_meV_per_magnetic_atom": 44}, {"order": "spins opposed in all of the V–V pairs at 3.08 Å, none at 3.56 Å and none at 7.38 Å", "energy_meV_per_magnetic_atom": 49}]}, "ground_state": {"method": "r²SCAN", "program": "dft", "energy_above_hull_meV_per_atom": 866}, "notes_on_the_results": {"notes": ["By their coarse meshes of k-points, the list's energies can be several meV off.", "In a separate calculation of its elastic constants at 0 K, a strain lowered the structure's energy, so it came out mechanically unstable. These values are for it undistorted.", "Spins are parallel out to 7.12 Å, and opposed in all of the V–V pairs at 7.31 Å and in none at 7.76 Å. The spins form (001) layers 1.8 to 6.9 Å apart, two up and two down.", "This is the lowest state found from eight collinear starts. The list's distances and energies, per V, are from rougher runs with fewer k-points, on the structure relaxed from parallel spins. With the two compared states relaxed and with the full k-points, this state lies 7.8 meV per V below parallel spins. The list leaves out further states, from +77 up."]}}